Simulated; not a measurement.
{"series": "Hyperfine couplings: added H atoms in amorphous In–Zn oxide (In:Zn = 5:1)", "what_changes": "the site", "about": "These values are gathered from the members' own records, and the series may have further members that aren't given here. A pair of members is compared in the methods that have both. The methods disagree on it if two put it in opposite orders, each by more than any stated margin, and it's otherwise too close to tell if one is within that margin. Signs are counted likewise. A percentage is null where the mean size is within the margin. Agreement between methods doesn't show that they're right.", "quantities": [{"quantity": "the standard deviation of the whole ESR pattern at charge 0 (with a neutral H atom or a hole on O), in mT", "methods_and_checks": ["Plane-wave PAW DFT in VASP 6.6.1, with the potentials In_d, Ga_d_GW, Zn, O and H, at 450 eV, in a periodic amorphous cell of about 72 metal atoms, made self-consistent at the one k-point (¼, ¼, ¼). Each run begins with a rough one in PBEsol, which in a charged cell gives a BRMIX warning, as it starts from neutral atoms. Every run is a single point at a structure that r²SCAN relaxed in our DFT code, in a cell that a learned potential had quenched. A defect's structure is a minimum from a search about one site. It needn't be the lowest there, nor its charge the stable one. The cell has one defect for about 100 O, and a uniform background cancels any charge. Its O are matched to the perfect film's by the least movement, which also names any vacant site, and a distance from the defect is from the nearest of that site and its H. r²SCAN and LAK are meta-GGAs, and HSE06 is a screened hybrid. A hyperfine coupling, as ESR or ENDOR sees it, is between the cell's one unpaired electron and a nucleus, with the atoms at rest, scalar relativity and no spin–orbit coupling. It has an isotropic (Fermi contact) part and a dipolar one, and its principal values include both. The core's polarisation is included for O, and left out for the metals. The nuclear g-factors are 5.586 for ¹H, −0.758 for ¹⁷O, 1.231 for ¹¹⁵In, 1.344 for ⁶⁹Ga and 0.350 for ⁶⁷Zn, from PySCF's table. An atom's spin is that within its own sphere, so the atoms' spins add up to less than one, and H's small sphere holds only about 37% of a neutral H atom's. The spread is the share of the atoms over which the spin lies, by the participation ratio of their spins' sizes. The pattern's standard deviation is that in field of all the ESR lines together, resolved splittings included, from the couplings of all the cell's In, Ga and H, taken as those isotopes, over all directions, at a g of 2 and in a much greater field. It isn't one line's width, and where one nucleus gives most of it, ESR may see separate lines. In, Ga and Zn count as bonded to O within 2.65, 2.35 and 2.5 Å, and to H within 2.45, 2.2 and 2.25, and H to O within 1.3. Such a form is almost never the stable one, and many sites have none. Of about 2,100, 99% lay over the mean of the two neighbouring charges in HSE06, and a neutral H atom by 1.7 to 3.2 eV. In eight small radicals in r²SCAN, each element's largest principal values were on average within 3% of those of PySCF with all electrons. In another, whose spin lies in a p orbital of O, r²SCAN's isotropic part there was 50% too large, and HSE06's 4%. At a Zn with spin in its d shell, the core's term that is left out can exceed the isotropic coupling. In six defects' cells in r²SCAN, four k-points moved the largest isotropic coupling by at most 3%, though in three the gap closed, so a larger cell, which wasn't tried, might not hold the electron so. LAK's and HSE06's values are at r²SCAN's structure, and would differ at their own. No second code has repeated a film. Against the largest principal values at ten nuclei, of interstitial Zn in ZnSe, H in CaF₂, muonium in MgO and the radicals ZnH, GaO and InO, HSE06's median miss was 5%, with eight within 30%, which passes our bars of 15% and three quarters. r²SCAN's was 5%, and LAK's 6%. But the only Ga and In among them, in GaO and InO, were 46 and 68% too small in HSE06, 30 and 44% in r²SCAN, and 10 and 12% in LAK. We found no measured coupling of a vacancy, or in a film."], "members": [{"member": "cell 2, site 88", "note": "Its form relaxes to another structure in HSE06, and ionises.", "r²SCAN": 23.6, "LAK": 23.1, "HSE06": 28.3}, {"member": "cell 2, site 88, from a later search", "note": "Its form lies over another that a wider search found at its site. Its form relaxes to another structure in HSE06, and ionises.", "r²SCAN": 27.5, "LAK": 25.6, "HSE06": 30.7}, {"member": "cell 3, site 139", "r²SCAN": 21.4, "LAK": 21.4, "HSE06": 21.7}, {"member": "cell 6, site 133", "note": "Its form relaxes to another structure in HSE06, and ionises.", "r²SCAN": 48.8, "LAK": 45.4, "HSE06": 51.4}], "agreement": {"margin": 1.0, "all methods": {"on_each_member's_sign": {"agree": 4, "disagree": 0}, "on_each_pair's_order": {"agree": 6, "disagree": 0}}, "LAK against r²SCAN": {"on_each_member's_sign": {"agree": 4, "disagree": 0}, "on_each_pair's_order": {"agree": 6, "disagree": 0}, "mean_difference": -1.45, "mean_absolute_difference_as_percent_of_the_mean_size": 4.8, "mean_absolute_difference_in_changes_between_members_as_percent_of_their_mean_size": 13.5}, "HSE06 against r²SCAN": {"on_each_member's_sign": {"agree": 4, "disagree": 0}, "on_each_pair's_order": {"agree": 6, "disagree": 0}, "mean_difference": 2.7, "mean_absolute_difference_as_percent_of_the_mean_size": 8.9, "mean_absolute_difference_in_changes_between_members_as_percent_of_their_mean_size": 16.0}}}, {"quantity": "¹H's isotropic coupling at an H that isn't a hydroxyl's at charge 0 (with a neutral H atom or a hole on O), in MHz", "methods_and_checks": ["Plane-wave PAW DFT in VASP 6.6.1, with the potentials In_d, Ga_d_GW, Zn, O and H, at 450 eV, in a periodic amorphous cell of about 72 metal atoms, made self-consistent at the one k-point (¼, ¼, ¼). Each run begins with a rough one in PBEsol, which in a charged cell gives a BRMIX warning, as it starts from neutral atoms. Every run is a single point at a structure that r²SCAN relaxed in our DFT code, in a cell that a learned potential had quenched. A defect's structure is a minimum from a search about one site. It needn't be the lowest there, nor its charge the stable one. The cell has one defect for about 100 O, and a uniform background cancels any charge. Its O are matched to the perfect film's by the least movement, which also names any vacant site, and a distance from the defect is from the nearest of that site and its H. r²SCAN and LAK are meta-GGAs, and HSE06 is a screened hybrid. A hyperfine coupling, as ESR or ENDOR sees it, is between the cell's one unpaired electron and a nucleus, with the atoms at rest, scalar relativity and no spin–orbit coupling. It has an isotropic (Fermi contact) part and a dipolar one, and its principal values include both. The core's polarisation is included for O, and left out for the metals. The nuclear g-factors are 5.586 for ¹H, −0.758 for ¹⁷O, 1.231 for ¹¹⁵In, 1.344 for ⁶⁹Ga and 0.350 for ⁶⁷Zn, from PySCF's table. An atom's spin is that within its own sphere, so the atoms' spins add up to less than one, and H's small sphere holds only about 37% of a neutral H atom's. The spread is the share of the atoms over which the spin lies, by the participation ratio of their spins' sizes. The pattern's standard deviation is that in field of all the ESR lines together, resolved splittings included, from the couplings of all the cell's In, Ga and H, taken as those isotopes, over all directions, at a g of 2 and in a much greater field. It isn't one line's width, and where one nucleus gives most of it, ESR may see separate lines. In, Ga and Zn count as bonded to O within 2.65, 2.35 and 2.5 Å, and to H within 2.45, 2.2 and 2.25, and H to O within 1.3. Such a form is almost never the stable one, and many sites have none. Of about 2,100, 99% lay over the mean of the two neighbouring charges in HSE06, and a neutral H atom by 1.7 to 3.2 eV. In eight small radicals in r²SCAN, each element's largest principal values were on average within 3% of those of PySCF with all electrons. In another, whose spin lies in a p orbital of O, r²SCAN's isotropic part there was 50% too large, and HSE06's 4%. At a Zn with spin in its d shell, the core's term that is left out can exceed the isotropic coupling. In six defects' cells in r²SCAN, four k-points moved the largest isotropic coupling by at most 3%, though in three the gap closed, so a larger cell, which wasn't tried, might not hold the electron so. LAK's and HSE06's values are at r²SCAN's structure, and would differ at their own. No second code has repeated a film. Against the largest principal values at ten nuclei, of interstitial Zn in ZnSe, H in CaF₂, muonium in MgO and the radicals ZnH, GaO and InO, HSE06's median miss was 5%, with eight within 30%, which passes our bars of 15% and three quarters. r²SCAN's was 5%, and LAK's 6%. But the only Ga and In among them, in GaO and InO, were 46 and 68% too small in HSE06, 30 and 44% in r²SCAN, and 10 and 12% in LAK. We found no measured coupling of a vacancy, or in a film."], "members": [{"member": "cell 2, site 88, H 174 (InZn)", "note": "Its form relaxes to another structure in HSE06, and ionises.", "r²SCAN": 635.0, "LAK": 613.0, "HSE06": 703.0}, {"member": "cell 2, site 88, from a later search, H 174 (InZn)", "note": "Its form lies over another that a wider search found at its site. Its form relaxes to another structure in HSE06, and ionises.", "r²SCAN": 732.0, "LAK": 706.0, "HSE06": 804.0}, {"member": "cell 3, site 139, H 174 (Zn)", "r²SCAN": 1118.0, "LAK": 1115.0, "HSE06": 1155.0}, {"member": "cell 6, site 133, H 174 (In2)", "note": "Its form relaxes to another structure in HSE06, and ionises.", "r²SCAN": 840.0, "LAK": 817.0, "HSE06": 916.0}], "agreement": {"margin": 10.0, "all methods": {"on_each_member's_sign": {"agree": 4, "disagree": 0}, "on_each_pair's_order": {"agree": 6, "disagree": 0}}, "LAK against r²SCAN": {"on_each_member's_sign": {"agree": 4, "disagree": 0}, "on_each_pair's_order": {"agree": 6, "disagree": 0}, "mean_difference": -18.5, "mean_absolute_difference_as_percent_of_the_mean_size": 2.2, "mean_absolute_difference_in_changes_between_members_as_percent_of_their_mean_size": 4.5}, "HSE06 against r²SCAN": {"on_each_member's_sign": {"agree": 4, "disagree": 0}, "on_each_pair's_order": {"agree": 6, "disagree": 0}, "mean_difference": 63.2, "mean_absolute_difference_as_percent_of_the_mean_size": 7.6, "mean_absolute_difference_in_changes_between_members_as_percent_of_their_mean_size": 7.8}}}, {"quantity": "⁶⁷Zn's isotropic coupling at the metal with the most spin at charge 0 (with a neutral H atom or a hole on O), in MHz", "methods_and_checks": ["Plane-wave PAW DFT in VASP 6.6.1, with the potentials In_d, Ga_d_GW, Zn, O and H, at 450 eV, in a periodic amorphous cell of about 72 metal atoms, made self-consistent at the one k-point (¼, ¼, ¼). Each run begins with a rough one in PBEsol, which in a charged cell gives a BRMIX warning, as it starts from neutral atoms. Every run is a single point at a structure that r²SCAN relaxed in our DFT code, in a cell that a learned potential had quenched. A defect's structure is a minimum from a search about one site. It needn't be the lowest there, nor its charge the stable one. The cell has one defect for about 100 O, and a uniform background cancels any charge. Its O are matched to the perfect film's by the least movement, which also names any vacant site, and a distance from the defect is from the nearest of that site and its H. r²SCAN and LAK are meta-GGAs, and HSE06 is a screened hybrid. A hyperfine coupling, as ESR or ENDOR sees it, is between the cell's one unpaired electron and a nucleus, with the atoms at rest, scalar relativity and no spin–orbit coupling. It has an isotropic (Fermi contact) part and a dipolar one, and its principal values include both. The core's polarisation is included for O, and left out for the metals. The nuclear g-factors are 5.586 for ¹H, −0.758 for ¹⁷O, 1.231 for ¹¹⁵In, 1.344 for ⁶⁹Ga and 0.350 for ⁶⁷Zn, from PySCF's table. An atom's spin is that within its own sphere, so the atoms' spins add up to less than one, and H's small sphere holds only about 37% of a neutral H atom's. The spread is the share of the atoms over which the spin lies, by the participation ratio of their spins' sizes. The pattern's standard deviation is that in field of all the ESR lines together, resolved splittings included, from the couplings of all the cell's In, Ga and H, taken as those isotopes, over all directions, at a g of 2 and in a much greater field. It isn't one line's width, and where one nucleus gives most of it, ESR may see separate lines. In, Ga and Zn count as bonded to O within 2.65, 2.35 and 2.5 Å, and to H within 2.45, 2.2 and 2.25, and H to O within 1.3. Such a form is almost never the stable one, and many sites have none. Of about 2,100, 99% lay over the mean of the two neighbouring charges in HSE06, and a neutral H atom by 1.7 to 3.2 eV. In eight small radicals in r²SCAN, each element's largest principal values were on average within 3% of those of PySCF with all electrons. In another, whose spin lies in a p orbital of O, r²SCAN's isotropic part there was 50% too large, and HSE06's 4%. At a Zn with spin in its d shell, the core's term that is left out can exceed the isotropic coupling. In six defects' cells in r²SCAN, four k-points moved the largest isotropic coupling by at most 3%, though in three the gap closed, so a larger cell, which wasn't tried, might not hold the electron so. LAK's and HSE06's values are at r²SCAN's structure, and would differ at their own. No second code has repeated a film. Against the largest principal values at ten nuclei, of interstitial Zn in ZnSe, H in CaF₂, muonium in MgO and the radicals ZnH, GaO and InO, HSE06's median miss was 5%, with eight within 30%, which passes our bars of 15% and three quarters. r²SCAN's was 5%, and LAK's 6%. But the only Ga and In among them, in GaO and InO, were 46 and 68% too small in HSE06, 30 and 44% in r²SCAN, and 10 and 12% in LAK. We found no measured coupling of a vacancy, or in a film."], "members": [{"member": "cell 2, site 88, Zn 64 (4 O and 1 H)", "note": "Its form relaxes to another structure in HSE06, and ionises.", "r²SCAN": -72.0, "LAK": -71.0, "HSE06": -77.0}, {"member": "cell 2, site 88, from a later search, Zn 64 (3 O and 1 H)", "note": "Its form lies over another that a wider search found at its site. Its form relaxes to another structure in HSE06, and ionises.", "r²SCAN": -60.0, "LAK": -59.0, "HSE06": -69.0}, {"member": "cell 3, site 139, Zn 64 (4 O and 1 H)", "r²SCAN": -45.0, "LAK": -45.0, "HSE06": -37.0}], "agreement": {"margin": 10.0, "all methods": {"on_each_member's_sign": {"agree": 3, "disagree": 0}, "on_each_pair's_order": {"agree": 2, "disagree": 0, "too_close_to_tell": 1}}, "LAK against r²SCAN": {"on_each_member's_sign": {"agree": 3, "disagree": 0}, "on_each_pair's_order": {"agree": 3, "disagree": 0}, "mean_difference": 0.667, "mean_absolute_difference_as_percent_of_the_mean_size": 1.1, "mean_absolute_difference_in_changes_between_members_as_percent_of_their_mean_size": 3.7}, "HSE06 against r²SCAN": {"on_each_member's_sign": {"agree": 3, "disagree": 0}, "on_each_pair's_order": {"agree": 2, "disagree": 0, "too_close_to_tell": 1}, "mean_difference": -2.0, "mean_absolute_difference_as_percent_of_the_mean_size": 12.4, "mean_absolute_difference_in_changes_between_members_as_percent_of_their_mean_size": 63.0}}}]}